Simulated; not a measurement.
{"formula": "Ti4Co9", "space_group": "R-3m", "property": "magnetic ground state among collinear orders", "method": {"name": "r²SCAN", "program": "dft", "known_error": "On metals of V to Ni other than oxides and halides in our tests, it told rightly whether a magnet has a net moment or is an antiferromagnet in 82 of 96, made strong magnets' net moments 14% too large on average, and gave moments to 13 of 22 that have no magnetic order. Its competing phases and elements may have used any of our builds. Put on one zero, their energies agreed within 0.13 meV per atom in nine of ten, but about one magnetic run in fifty ended in another state."}, "notes": ["The moments are spins alone, and a site's is that within a sphere whose radius is about 0.4 of its atom's shortest bond.", "A label such as Ti1 counts that element's sites, in the structure's order.", "Moments that are too large can reverse the polarisation's sign, as they do in iron.", "r²SCAN puts the magnetic metals Cr, Fe and Co too low in energy beside many of their compounds, so one that has been made can seem unstable, most of all where that element is among its competing phases.", "In our tests r²SCAN made most magnetic metals' net moments too large, a few by over half. A weak moment can be several times too large, and even a large one may not be real."], "caution": "Some of these results are doubtful; see the notes after them.", "structure": {"cell": {"a": 4.703, "c": 25.193}, "sites": [["Ti", "6c", 0, 0, 0.1659], ["Ti", "6c", 0, 0, 0.3551], ["Co", "3a", 0, 0, 0], ["Co", "6c", 0, 0, 0.4537], ["Co", "18h", 0.1644, 0.8356, 0.7436]], "relaxed_in": "r²SCAN", "starting_structure": "a calculated one from the Open Quantum Materials Database"}, "values": {"magnetic_order": "ferrimagnetic", "kind_of_order_is_decided_in_this_method": true, "net_moment_μB_per_formula_unit": 10.88, "magnetisation_T": 0.79, "site_moments_μB": {"Ti1": -0.66, "Ti2": -0.55, "Co1": 1.7, "Co2": 1.84, "Co3": 1.66}, "spin_polarisation_at_fermi_level_percent": -20, "list_of_orders": [{"order": "the ground state's order (spins opposed in none of the Co2–Co2 pairs at 2.33 Å, none of the Co1–Co3 pairs at 2.38 Å, none of the Co2–Co3 pairs at 2.59 Å and all of the Co3–Ti1 pairs at 2.64 Å)", "energy_meV_per_magnetic_atom": 0}, {"order": "spins opposed in all of the Co2–Co2 pairs at 2.33 Å, none of the Co1–Co3 pairs at 2.38 Å and none of the Co2–Co3 pairs at 2.59 Å (0.1 μB on Ti)", "energy_meV_per_magnetic_atom": 36}, {"order": "spins opposed in all of the Co2–Co2 pairs at 2.33 Å, half of the Co1–Co3 pairs at 2.38 Å, none of the Co2–Co3 pairs at 2.59 Å and half of the Co3–Ti1 pairs at 2.64 Å (0.2 μB on only half of the Ti)", "energy_meV_per_magnetic_atom": 79}]}, "ground_state": {"method": "r²SCAN", "program": "dft", "energy_above_hull_meV_per_atom": 80}, "notes_on_the_results": {"notes": ["By their coarse meshes of k-points, the list's energies can be several meV off.", "The polarisation is averaged over about 0.1 eV, and is negative since it favours the minority spin.", "This is the lowest state found from 79 collinear starts. The list's distances and energies, per Co, are from rougher runs with fewer k-points, on the structure relaxed from parallel spins. Some spins of a parallel start turned over by themselves, so there is no relaxed parallel state to compare with. The list leaves out further states, from +94 up."]}}